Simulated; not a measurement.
{"formula": "BaPdTe", "space_group": "P6_3/mmc", "property": "electronic permittivity and Born charges", "method": {"name": "HSE06 perturbation theory, with the ions held, on the structure from r²SCAN+rVV10", "program": "dft", "known_error": "In our tests of HSE06 on 19 crystals without moments, the electronic permittivity was typically 2% from the measured one, and at worst 35% too low."}, "notes": ["The indices and the reflectance, at normal incidence, hold well below the gap and above the vibrations, and the polarisability is by Clausius and Mossotti's relation. A single permittivity is a mean over directions, and the single index and the reflectance follow from the mean electronic permittivity. The principal indices are listed lowest first, and the birefringence is their spread.", "Tensors have x along a and y in the plane of a and b, and a Born tensor is that of the atom at its site's listed position, with a row for each direction of the field.", "The structure's stability wasn't tested in HSE06.", "The values leave out spin–orbit coupling.", "The remaining notes are on the crystal's structure and ground state.", "Without spin–orbit coupling, a narrow gap in r²SCAN+rVV10 of a compound of Sb, Te, Hg or Tl can be too wide as well as too narrow."], "caution": "Some of these results are doubtful; see the notes after them.", "values": {"electronic_permittivity": 9.29, "refractive_index": 3.05, "principal_refractive_indices": [2.649, 3.229, 3.229], "birefringence": 0.58, "reflectance_below_the_gap": 0.256, "electronic_polarisability_Å3_per_formula_unit": 15.2, "electronic_permittivity_tensor": [[10.4, 0, 0], [0, 10.4, 0], [0, 0, 7.02]], "born_charges_e": [{"site": "Ba", "mean": 2.73, "tensor": [[2.48, 0, 0], [0, 2.48, 0], [0, 0, 3.22]]}, {"site": "Pd", "mean": -0.73, "tensor": [[-0.61, 0, 0], [0, -0.61, 0], [0, 0, -0.99]]}, {"site": "Te", "mean": -1.99, "tensor": [[-1.87, 0, 0], [0, -1.87, 0], [0, 0, -2.23]]}]}, "structure": {"cell": {"a": 4.705, "c": 9.022}, "sites": [["Ba", "2a", 0, 0, 0], ["Pd", "2c", "1/3", "2/3", 0.25], ["Te", "2d", "1/3", "2/3", 0.75]], "relaxed_in": "r²SCAN+rVV10", "starting_structure": "a calculated one from the Alexandria database"}, "ground_state": {"method": "r²SCAN+rVV10", "program": "dft", "energy_above_hull_meV_per_atom": 48, "magnetic_order": "none"}, "notes_on_the_results": {"notes": ["Where the gap without exact exchange is narrow or closed, as it is here, HSE06's electronic permittivity can be far off."]}, "run_times": {"this_property": ["HSE06 single point (6 atoms, 75 k-points): 18 s on 16 vCPUs (Intel Xeon).", "HSE06 DFPT permittivity and Born charges with their ground state (6 atoms, 75 k-points, 400-point non-uniform k-mesh for the field's response in a reduced basis, 18-point k-mesh for the exact exchange in that response): 12 min on 32 vCPUs (Intel Xeon).", "Together these used 6.6 vCPU-hours."]}}